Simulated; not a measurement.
{"formula": "MgPd8Sb2", "space_group": "Immm", "property": "plasma frequency and Fermi velocity", "method": {"name": "r²SCAN", "program": "The DFT code and BoltzTraP2 26.3.1", "known_error": "In our tests on 28 metals, its plasma frequencies missed the measured ones by 13% in the median and were mostly too high, most of all in the magnets Fe and FeSn, at 1.7 and 2.6 times the measured."}, "notes": ["BoltzTraP2 interpolated the bands from 4063 irreducible k-points. The sums over the Fermi surface are at 300 K, without spin–orbit coupling. The plasma frequency is Drude's, unscreened. All electrons are taken to have one mean free path λ, which isn't calculated. Correlations that make electrons heavier are left out."], "structure": {"cell": {"a": 4.115, "b": 7.344, "c": 12.052}, "sites": [["Mg", "2a", 0, 0, 0], ["Pd", "4h", 0, 0.2097, 0.5], ["Pd", "4j", 0.5, 0, 0.1472], ["Pd", "8l", 0, 0.2675, 0.1625], ["Sb", "4i", 0, 0, 0.3189]], "relaxed_in": "r²SCAN", "starting_structure": "a calculated one from the Alexandria database"}, "values": {"plasma_frequency_eV": 4.42, "rms_fermi_velocity_1e5_m_per_s": 6.6, "resistivity_times_mean_free_path_1e-16_ohm_m2": 17.4, "lowest_plasma_frequency_eV": 3.92, "highest_plasma_frequency_eV": 5.13, "resistivity_times_mean_free_path_along_best_axis_1e-16_ohm_m2": 13.0, "resistivity_times_mean_free_path_along_worst_axis_1e-16_ohm_m2": 22.8}, "ground_state": {"method": "r²SCAN", "program": "dft", "energy_above_hull_meV_per_atom": 8, "magnetic_order": "none"}, "notes_on_the_results": {"notes": ["The plasma frequency is 5.13 eV along b, 4.11 along c and 3.92 along a, with a root mean square of 4.42. On their own k-mesh, these sums have 0.28 states per eV and atom at the Fermi level.", "The resistivity times λ is 13.0 × 10⁻¹⁶ Ω m² along b, 19.3 along c and 22.8 along a, with a harmonic mean of 17.4."]}, "run_times": {"this_property": ["r²SCAN single point with band energies, 14 runs (11 atoms, 240 k-points): from 12 s (bands at 77 k-points) to 30 s (bands at 812 k-points) on 16 vCPUs (AMD EPYC), summing to 5.4 min.", "BoltzTraP2, band interpolation and Boltzmann transport, 4 runs (11 atoms): from 4 s (5 bands, 77 irreducible k-points) to 14 s (6 bands, 1,319 irreducible k-points) on 4 vCPUs (AMD EPYC), summing to 36 s.", "BoltzTraP2, band interpolation and Boltzmann transport (11 atoms, 6 bands, 4,063 irreducible k-points): 63 s on 32 vCPUs (AMD EPYC).", "Together these used 2.0 vCPU-hours."]}}